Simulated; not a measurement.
{"formula": "Y3Ga2Si3", "space_group": "Cmcm", "property": "Bader charges", "method": {"name": "r²SCAN, with Bader's analysis of the density", "program": "our DFT code", "known_error": "In our tests on over 100 crystals, our DFT code's and VASP's mean charges of an element differed by 0.01 e in the median, and by about 0.3 e at most, in perchlorates, where our DFT code's match a calculation with all the electrons."}, "notes": ["Sites are numbered by element in the order of the structure's list, and are given only where an element's atoms differ by 0.05 e or more.", "A Bader charge is not an oxidation state: in a salt it's usually smaller, and in an alloy it also counts how the atoms share the space.", "Our own script averages the atoms' charges, and gives any maximum of the density on a bond between two like atoms of a non-metal or metalloid to those atoms.", "Electrons between the atoms, as in an electride, count as an atom's unless the density has a maximum there."], "values": {"mean_charges_e": {"Y": 1.58, "Ga": -0.78, "Si": -1.06}, "charges_of_unlike_sites_e": {"Y1": 1.52, "Y2": 1.61, "Si1": -1.23, "Si2": -0.97}, "mean_basin_volumes_Å3": {"Y": 16.5, "Ga": 21.0, "Si": 24.0}}, "structure": {"cell": {"a": 4.079, "b": 10.725, "c": 14.94}, "sites": [["Y", "4c", 0, 0.0636, 0.25], ["Y", "8f", 0, 0.3592, 0.0931], ["Ga", "8f", 0, 0.3524, 0.6216], ["Si", "4c", 0, 0.7922, 0.25], ["Si", "8f", 0, 0.0758, 0.0543]], "relaxed_in": "r²SCAN", "starting_structure": "a calculated one from the Alexandria database"}, "ground_state": {"method": "r²SCAN", "program": "our DFT code", "energy_above_hull_meV_per_atom": 74, "magnetic_order": "none"}, "run_times": {"this_property": ["Our DFT code, r²SCAN single point with Bader charges (16 atoms, 288 k-points): 12 s on 16 vCPUs (AMD EPYC)."]}}